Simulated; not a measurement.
{"title": "Selective deposition: binding and first reactions of MoO₂(acac)₂ [bis(acetylacetonato)dioxomolybdenum] on amorphous TiO₂ with 4.1 OH per nm²", "notation": "A star marks what is bound to the surface. acac is acetylacetonato.", "series": [{"series": "Selective deposition: MoO₂(acac)₂ [bis(acetylacetonato)dioxomolybdenum] on each surface", "what_changes": "the surface"}, {"series": "Selective deposition: each precursor on amorphous TiO₂ with 4.1 OH per nm²", "what_changes": "the precursor"}], "method": {"slab": "The slab is a free film of fixed area, which a learned potential quenched from the melt and r²SCAN+rVV10 relaxed. Its lower part is held, and its back is bare. r²SCAN+rVV10 chose the places of three split water molecules on top, and found none of the potential's annealed forms lower. For this record DFT relaxed all but the 47 held atoms of the slab's 117 (Ti₃₆H₆O₇₅), in a periodic cell of 13.00 by 13.00 Å at 120° (1.46 nm²) that is 35 Å high.", "dft": "Plane-wave PAW DFT, with a cutoff of 540 eV (around which the plane waves fade out), the Γ point alone, Gaussian smearing of 0.01 eV and a dipole correction. Each gas is one molecule in a box, at the same cutoff. Structures were converged on r²SCAN+rVV10's own forces, to 0.03 eV/Å unless a doubt says otherwise, by our optimiser, in which a learned potential only chooses the next point. Each energy is then a single point with a search for lower electronic states, magnetic ones included. The values in HSE06-D3(BJ), optB88-vdW, rev-vdW-DF2 and ωB97M-V are such single points on r²SCAN+rVV10's structures, and not those methods' own minima or saddles.", "search_for_poses": "Poses of the whole molecule were proposed by the learned potential PET-MAD-S 1.6.0 and another learned potential, from 240 starts and by brief heating. DFT relaxed 7 of the lowest. The bound state is the lowest that stayed whole, of those and of the reactions' own starts, and a lower one may exist.", "search_for_reactions": "The sorts of reaction were chosen by rule, from the molecule's groups and the face's sites. Each was searched with the potential PET-MAD (PET-MAD-S 1.6, learned from r²SCAN without spin), with D3(BJ) added, from many docked starts at a few sites of each kind and from the lowest poses, by climbing from half-made bonds and by driving them. A second search with a learned potential proposed further paths. DFT followed the likeliest paths of the likeliest sorts, going by their tops and by how firmly their products are held. A product is its own path's, where one was joined, and a lower one may lie at another site. A saddle has a negative curvature in DFT, and was followed down on both sides unless its outcome says otherwise. No barrier was searched for between the gas, the bound state and a path's own start. A lower path, or another reaction altogether, may exist.", "warnings": "The optimiser's points go through the program's interface for dynamics, which can warn of a trajectory's energy whenever the search jumps to an unrelated structure. A real change of electronic state at a given structure shows against its single point, and is then listed as a doubt.", "states": "All of these are r²SCAN+rVV10's, unless a key names another method. An atom's number is its place in the cell, and a bonded neighbour is any atom within about 1.3 times the sum of the covalent radii, which at a saddle can be a mere contact. Energies count from the surface before the step, with any arriving gas far away. An imaginary wavenumber is from DFT's curvature along a direction that the optimiser's model gave, so its size is a lower limit. A slab's gap and edges are those of the whole thin slab at its k-points, surface states and underside included, so they aren't the material's own. Where a molecule has no bound empty level, its LUMO is a state of its box. The dipole is the whole cell's, and is positive where its positive end is on top. Lists of vibrations hold the other atoms still, and so can give a smaller imaginary one. Positions are those of the molecule and the atoms that hold it, with the vacuum along +z."}, "known_errors": ["This method's transition states missed our check against measurements: r²SCAN+rVV10 put 18 of 19, mostly of small molecules on silicon and metals, lower against the gas than experiments do, and was off by 0.38 eV on average (76% of their mean size, or 3.7 decades in a rate at 250 °C), and rev-vdW-DF2 by 0.30 eV (59%). A second check judged r²SCAN+rVV10's mean errors by pass marks that we fixed beforehand. Its measurements are mostly of small molecules, and its desorptions mostly of weakly bound ones, near 200 K. The 55 free-energy barriers to desorption from metals were 22% off, mostly too high, which passes, but is no better than guessing one value for all (rev-vdW-DF2 was 30% off, mostly too low, and misses). Without Au and Ag r²SCAN+rVV10's error is 32%, which would miss. The 31 on bare oxides and graphite were 18% off, which passes (rev-vdW-DF2 was 29% off, and misses). The 20 prefactors of desorption were 1.5 decades off, mostly too high, which only just passes, but is no better than guessing one value for all. The 16 free-energy barriers to a first reaction on metals were 26% off, mostly too low, which misses (rev-vdW-DF2 was 26% off, mostly too low, and misses). The 14 free-energy barriers to a layer's decomposition on metals were 51% off, mostly too high, which misses, and is no better than guessing one value for all (rev-vdW-DF2 was 50% off, and misses). The worst was four times too high, in a perfect layer that left its fragments no free site, and 3 more layers gave no value. The 10 chances that a precursor reacts at a collision were 4.2 decades off, too high in 8, which misses, and is no better than guessing one value for all (rev-vdW-DF2 was 4.0 decades off, too high in 8, and misses). About half of those references are our estimates from the dose that saturates a face, whereas the calculation is for its best site. The 12 chances that H₂ or CH₄ reacts at a collision with a metal were 1.6 decades off, too high in 12, which passes (rev-vdW-DF2 was 1.0 decades off, too high in 10, and passes). The 43 full layers' densities were 27% off, which misses. On metals the outcome was right for 42 of 43 molecules that react on heating, and 18 of 27 that leave whole, which misses. Another 5 of its slowest cases hadn't ended. No rate was checked for a precursor of Mo, Ru or Hf, on a native oxide, or for any precursor on a layer.", "In r²SCAN+rVV10, 39 bound states moved by 0.02 eV on average (1% of the binding), and by 0.2 eV at most. The tops of 34 fastest reactions moved by 0.11 eV (11% of the barrier): four were lower by 0.1 to 0.5 eV, and three were higher, the worst by 0.8 and 1.2 eV. Once a slower reaction's top fell by 0.5 eV, which made it the fastest. Both searches share their potentials and their rules for sites, so they can miss the same path.", "Outside the rates, energies are electronic ones, extrapolated to no smearing, with no zero-point, thermal or entropy terms and no spin–orbit coupling. They hold for this slab and coverage, and the slab's size wasn't varied for this case.", "The face is one ideal slab, without steps, defects or impurities other than any that its description names, and it carries one such molecule in each cell.", "These are calculated steps on ideal slabs, and no forecast of whether or where a film grows, even where the methods agree. A rule that we built on such steps called 22 of 50 published cases of selective deposition rightly (44%), where always saying “no selectivity” gets 25."], "doubts": ["Some of these results are doubtful; see the notes after them."], "binding": {"value": {"quantity": "adsorption energy, which is negative where it binds. With its sign turned it's the barrier to desorption, if none lies in the way of adsorption", "eV": {"r²SCAN+rVV10": -1.78, "HSE06-D3(BJ)": -1.94, "optB88-vdW": -1.87, "rev-vdW-DF2": -1.52, "ωB97M-V": -1.71}, "agreement": "The slab's 5 methods with dispersion agree on the sign, and span 0.42 eV, or 24% of r²SCAN+rVV10's value."}, "relaxed_poses_above_the_lowest_in_r²SCAN+rVV10_eV": "0.00, 0.16, 0.22, 0.25, 0.26, 0.27, 0.28. These are the relaxations' own energies, before any search for a lower magnetic state.", "held_by": "1 bond between its O and the face's Ti and 2 hydrogen bonds between its O and the face's H", "shortest_distances_Å": {"its O to the face's Ti": 2.19, "its O to the face's H": 1.89}, "states": {"the surface alone": {"bonded_neighbours_Å": {"Ti100": "O11 1.80, O115 1.81, O89 1.87, O71 1.91, O50 2.20", "H110": "O109 0.97"}, "bader_charges_e": {"Ti100": 2.33, "H110": 0.61}, "gap_eV": {"r²SCAN+rVV10": 3.22, "HSE06-D3(BJ)": 4.4}, "band_edges_from_the_vacuum_eV": {"r²SCAN+rVV10": {"highest_filled": -7.82, "lowest_empty": -4.6}, "HSE06-D3(BJ)": {"highest_filled": -8.55, "lowest_empty": -4.15}}, "dipole_e_Å": 0.3}, "the free molecule": {"bonded_neighbours_Å": {"Mo118": "O119 1.69, O120 1.69, O127 2.01, O141 2.01, O137 2.22, O123 2.22", "O119": "Mo118 1.69", "O120": "Mo118 1.69"}, "bader_charges_e": {"Mo118": 2.76, "O119": -0.8, "O120": -0.8}, "homo_lumo_gap_eV": {"r²SCAN+rVV10": 3.36, "HSE06-D3(BJ)": 4.21}}, "the bound molecule": {"bonded_neighbours_Å": {"Ti100": "O115 1.82, O11 1.84, O89 1.89, O71 1.94, O120 2.19, O50 2.21", "H110": "O109 0.97", "Mo118": "O119 1.70, O120 1.73, O127 1.96, O141 2.02, O137 2.10, O123 2.24", "O119": "Mo118 1.70", "O120": "Mo118 1.73, Ti100 2.19"}, "bader_charges_e": {"Ti100": 2.37, "H110": 0.63, "Mo118": 2.8, "O119": -0.82, "O120": -0.91, "sum over the atoms from the gas": 0.07}, "gap_eV": {"r²SCAN+rVV10": 2.78, "HSE06-D3(BJ)": 3.57}, "dipole_e_Å": 1.6}}, "vibrations": {"method": "r²SCAN+rVV10, harmonic, with imaginary wavenumbers written as negative", "moving_atoms": "C10H16MoO6", "zero_point_energy_less_the_reactants_eV": 0.06, "wavenumbers_per_cm": [3530, 3513, 3210, 3191, 3147, 3144, 3142, 3140, 3102, 3094, 3091, 3080, 3035, 3027, 3022, 3017, 1616, 1595, 1565, 1541, 1477, 1472, 1470, 1468, 1462, 1458, 1454, 1443, 1394, 1393, 1385, 1380, 1375, 1372, 1313, 1283, 1212, 1203, 1057, 1047, 1044, 1044, 1035, 1032, 1030, 1029, 974, 970, 966, 962, 953, 895, 838, 799, 684, 682, 671, 662, 662, 658, 571, 566, 552, 551, 537, 485, 467, 455, 429, 412, 390, 337, 316, 303, 268, 268, 261, 243, 236, 212, 197, 192, 186, 177, 169, 151, 150, 135, 105, 95, 81, 77, 72, 67, 60, 52, 33, 29, 24]}, "positions_Å": "O11 -1.19 9.06 13.88; O50 0.46 6.87 13.83; O71 -1.76 6.87 15.54; O89 1.32 9.02 15.20; Ti100 -0.40 8.24 15.33; O109 5.05 6.68 17.72; H110 4.25 6.40 18.19; O115 -1.03 9.28 16.68; Mo118 0.82 6.66 18.41; O119 2.43 6.17 18.65; O120 0.64 6.91 16.71; C121 -3.66 7.19 18.08; C122 -2.36 6.49 18.27; O123 -1.34 7.21 18.52; C124 -2.30 5.08 18.22; C125 -1.15 4.35 18.40; C126 -1.14 2.86 18.41; O127 0.03 4.88 18.57; H128 -4.42 6.54 17.66; H129 -3.53 8.06 17.44; H130 -4.02 7.55 19.05; H131 -3.22 4.54 18.03; H132 -0.60 2.52 19.29; H133 -2.15 2.46 18.41; H134 -0.61 2.49 17.53; C135 -0.39 7.52 22.56; C136 0.08 7.85 21.18; O137 0.44 6.85 20.47; C138 0.12 9.17 20.73; C139 0.65 9.52 19.49; C140 0.81 10.93 19.06; O141 1.07 8.65 18.64; H142 0.37 6.92 23.07; H143 -0.60 8.42 23.15; H144 -1.29 6.91 22.50; H145 -0.21 9.96 21.39; H146 0.49 11.63 19.83; H147 1.84 11.12 18.78; H148 0.21 11.07 18.15"}, "notes_on_the_binding": ["HSE06-D3(BJ)'s values are less sure, since the program warned of the bound molecule (dispersion reference change)."], "reactions": [{"sort": "exchange of its acac with the face's O–H", "equation": "O–H* + MoO₂(acac)₂ → O–MoO₂(acac)* + Hacac", "reacting_bonds": {"where_the_path's_search_began": "at an OH bonded to one Ti, with that group's own hydrogen", "bonds_to_form": ["H116–O123", "Mo118–O115"], "bonds_to_break": ["O115–H116"], "bonds_free_to_break_or_stay": ["Mo118–O123", "Mo118–O127"]}, "outcome": "Two saddles were found on the path. The product has a lower form, which a learned potential found and DFT relaxed, and the way to it wasn't calculated.", "doubts": ["Some of these results are doubtful; see the notes after them."], "values": [{"quantity": "barrier, from the bound molecule to the highest saddle", "eV": {"r²SCAN+rVV10": 0.88, "HSE06-D3(BJ)": 0.86, "optB88-vdW": 0.84, "rev-vdW-DF2": 0.83, "ωB97M-V": 0.88}, "agreement": "The slab's 5 methods with dispersion span 0.05 eV, or 6% of r²SCAN+rVV10's value."}, {"quantity": "energy of the highest saddle, from the reactants apart", "eV": {"r²SCAN+rVV10": -0.9, "HSE06-D3(BJ)": -1.08, "optB88-vdW": -1.04, "rev-vdW-DF2": -0.69, "ωB97M-V": -0.83}, "agreement": "The slab's 5 methods with dispersion agree on the sign, and span 0.39 eV, or 43% of r²SCAN+rVV10's value."}, {"quantity": "reaction energy with all the products on the surface, from the reactants apart", "eV": {"r²SCAN+rVV10": -1.65, "HSE06-D3(BJ)": -1.78, "optB88-vdW": -1.81, "rev-vdW-DF2": -1.39, "ωB97M-V": -1.55}, "agreement": "The slab's 5 methods with dispersion agree on the sign, and span 0.42 eV, or 25% of r²SCAN+rVV10's value."}, {"quantity": "reaction energy with the by-product in the gas, from the reactants apart", "eV": {"r²SCAN+rVV10": -0.73, "HSE06-D3(BJ)": -1.02, "optB88-vdW": -0.77, "rev-vdW-DF2": -0.61, "ωB97M-V": -0.6}, "agreement": "The slab's 5 methods with dispersion agree on the sign, and span 0.42 eV, or 58% of r²SCAN+rVV10's value."}, {"quantity": "the same, with the product in its settled form", "eV": {"r²SCAN+rVV10": -1.31, "HSE06-D3(BJ)": -1.48, "optB88-vdW": -1.33, "rev-vdW-DF2": -1.16, "ωB97M-V": -1.17}, "agreement": "The slab's 5 methods with dispersion agree on the sign, and span 0.32 eV, or 24% of r²SCAN+rVV10's value."}, {"quantity": "desorption energy of the by-product, which includes the surface's relaxation afterwards, with no barrier searched for", "eV": {"r²SCAN+rVV10": 0.91, "HSE06-D3(BJ)": 0.77, "optB88-vdW": 1.04, "rev-vdW-DF2": 0.78, "ωB97M-V": 0.95}, "agreement": "The slab's 5 methods with dispersion agree on the sign, and span 0.27 eV, or 30% of r²SCAN+rVV10's value."}], "notes": ["HSE06-D3(BJ)'s values are less sure, since the program warned of the path's start, intermediate 1, saddle 2, the path's end and the settled product (dispersion reference change)."], "states": [{"state": "the path's start", "is": "a minimum", "energy_eV": -1.45, "lengths_Å": {"H116–O123": 2.47, "Mo118–O115": 3.93, "O115–H116": 0.97, "Mo118–O123": 2.22, "Mo118–O127": 1.97}, "bonded_neighbours_Å": {"O115": "H116 0.97, Ti100 1.81", "H116": "O115 0.97", "Mo118": "O119 1.68, O120 1.75, O127 1.97, O141 2.04, O137 2.09, O123 2.22", "O123": "C122 1.26, Mo118 2.22", "O127": "C125 1.31, Mo118 1.97"}, "bader_charges_e": {"O115": -1.15, "H116": 0.61, "Mo118": 2.8, "O123": -1.23, "O127": -1.17, "sum over the atoms from the gas": 0.08}, "gap_eV": {"r²SCAN+rVV10": 2.79, "HSE06-D3(BJ)": 3.59}, "dipole_e_Å": 1.38, "other_bonds_since_the_reactants": "Ti28–O120 formed"}, {"state": "saddle 1", "is": "a saddle", "energy_eV": -0.9, "lengths_Å": {"H116–O123": 1.76, "Mo118–O115": 3.31, "O115–H116": 0.97, "Mo118–O123": 3.07, "Mo118–O127": 1.92}, "angles_deg": {"O115–H116–O123": 145, "Mo118–O123–H116": 80, "H116–O115–Mo118": 78, "O123–Mo118–O115": 48, "O127–Mo118–O115": 100}, "imaginary_wavenumber_per_cm": 59, "bonded_neighbours_Å": {"O115": "H116 0.97, Ti100 1.81", "H116": "O115 0.97", "Mo118": "O119 1.67, O120 1.74, O127 1.92, O141 2.02, O137 2.04", "O123": "C122 1.24", "O127": "C125 1.33, Mo118 1.92"}, "bader_charges_e": {"O115": -1.18, "H116": 0.63, "Mo118": 2.77, "O123": -1.23, "O127": -1.17}, "gap_eV": {"r²SCAN+rVV10": 2.48, "HSE06-D3(BJ)": 3.46}, "dipole_e_Å": 1.02, "other_bonds_since_the_reactants": "Ti28–O120 formed"}, {"state": "intermediate 1", "is": "a minimum", "energy_eV": -1.67, "lengths_Å": {"H116–O123": 1.57, "Mo118–O115": 2.26, "O115–H116": 1.01, "Mo118–O123": 3.71, "Mo118–O127": 1.93}, "bonded_neighbours_Å": {"O115": "H116 1.01, Ti100 1.88, Mo118 2.26", "H116": "O115 1.01", "Mo118": "O119 1.68, O120 1.77, O127 1.93, O141 2.02, O137 2.07, O115 2.26", "O123": "C122 1.24", "O127": "C125 1.33, Mo118 1.93"}, "bader_charges_e": {"O115": -1.24, "H116": 0.64, "Mo118": 2.81, "O123": -1.2, "O127": -1.16}, "gap_eV": {"r²SCAN+rVV10": 2.23, "HSE06-D3(BJ)": 3.19}, "dipole_e_Å": 0.41, "other_bonds_since_the_reactants": "Ti28–O120 formed"}, {"state": "saddle 2", "is": "a saddle", "energy_eV": -1.42, "lengths_Å": {"H116–O123": 1.13, "Mo118–O115": 2.16, "O115–H116": 1.3, "Mo118–O123": 3.77, "Mo118–O127": 1.97}, "angles_deg": {"O115–H116–O123": 169, "Mo118–O123–H116": 27, "H116–O115–Mo118": 106, "O123–Mo118–O115": 37, "O127–Mo118–O115": 79}, "imaginary_wavenumber_per_cm": 316, "bonded_neighbours_Å": {"O115": "Ti100 1.79, Mo118 2.16", "H116": "O123 1.13", "Mo118": "O119 1.68, O120 1.76, O127 1.97, O141 2.02, O137 2.08, O115 2.16", "O123": "H116 1.13, C122 1.28", "O127": "C125 1.30, Mo118 1.97"}, "bader_charges_e": {"O115": -1.18, "H116": 0.65, "Mo118": 2.82, "O123": -1.2, "O127": -1.19}, "gap_eV": {"r²SCAN+rVV10": 2.54, "HSE06-D3(BJ)": 3.45}, "dipole_e_Å": 0.57, "other_bonds_since_the_reactants": "Ti28–O120 formed, and O11–Ti79 parted"}, {"state": "the path's end", "is": "a minimum", "energy_eV": -1.65, "lengths_Å": {"H116–O123": 0.99, "Mo118–O115": 1.95, "O115–H116": 3.11, "Mo118–O123": 4.61, "Mo118–O127": 2.21}, "bonded_neighbours_Å": {"O115": "Ti100 1.78, Mo118 1.95", "H116": "O123 0.99", "Mo118": "O119 1.70, O120 1.76, O115 1.95, O141 1.96, O137 2.17, O127 2.21", "O123": "H116 0.99, C122 1.31", "O127": "C125 1.29, Mo118 2.21"}, "bader_charges_e": {"O115": -1.08, "H116": 0.64, "Mo118": 2.8, "O123": -1.17, "O127": -1.22}, "gap_eV": {"r²SCAN+rVV10": 2.62, "HSE06-D3(BJ)": 3.44}, "dipole_e_Å": 0.62, "other_bonds_since_the_reactants": "Ti28–O120 formed"}, {"state": "the surface after the step", "is": "a minimum", "lengths_Å": {"Mo118–O115": 1.81}, "bonded_neighbours_Å": {"O115": "Mo118 1.81, Ti100 1.89", "Mo118": "O119 1.68, O120 1.78, O115 1.81, O141 1.98, O137 2.14"}, "bader_charges_e": {"O115": -1.04, "Mo118": 2.75}, "gap_eV": {"r²SCAN+rVV10": 2.63, "HSE06-D3(BJ)": 3.57}, "band_edges_from_the_vacuum_eV": {"r²SCAN+rVV10": {"highest_filled": -7.4, "lowest_empty": -4.77}, "HSE06-D3(BJ)": {"highest_filled": -7.91, "lowest_empty": -4.34}}, "dipole_e_Å": 0.19, "other_bonds_since_the_reactants": "Ti28–O120 formed, and O11–Ti79 parted"}, {"state": "the leaving gas", "is": "a molecule of C₅H₈O₂", "lengths_Å": {"H116–O123": 1.03}, "bonded_neighbours_Å": {"H116": "O123 1.03", "O123": "H116 1.03, C122 1.31", "O127": "C125 1.25"}, "bader_charges_e": {"H116": 0.64, "O123": -1.2, "O127": -1.2}, "homo_lumo_gap_eV": {"r²SCAN+rVV10": 4.08, "HSE06-D3(BJ)": 4.96}}, {"state": "the settled product", "bonded_neighbours_Å": {"O115": "Mo118 1.85, Ti100 1.86", "Mo118": "O119 1.67, O120 1.77, O115 1.85, O141 2.05, O137 2.06"}, "bader_charges_e": {"O115": -1.06, "Mo118": 2.77}, "gap_eV": {"r²SCAN+rVV10": 2.55, "HSE06-D3(BJ)": 3.5}, "dipole_e_Å": 0.44}], "vibrations_at_its_top": {"method": "r²SCAN+rVV10, harmonic, with imaginary wavenumbers written as negative", "moving_atoms": "C10H15MoO7", "zero_point_energy_less_the_reactants_eV": 0.03, "wavenumbers_per_cm": [3553, 3213, 3186, 3148, 3145, 3143, 3143, 3103, 3096, 3092, 3091, 3034, 3031, 3023, 3019, 1664, 1582, 1572, 1565, 1472, 1471, 1466, 1460, 1459, 1451, 1449, 1446, 1392, 1389, 1377, 1374, 1366, 1365, 1318, 1247, 1198, 1192, 1055, 1047, 1040, 1038, 1028, 1026, 1025, 1024, 1021, 969, 963, 940, 930, 902, 818, 803, 769, 689, 655, 650, 646, 626, 572, 565, 530, 526, 478, 472, 453, 431, 381, 375, 355, 334, 311, 278, 272, 253, 247, 238, 217, 189, 177, 173, 170, 161, 146, 139, 135, 131, 119, 114, 93, 83, 67, 64, 54, 46, 35, 21, 16, -61]}, "positions_Å": {"saddle 1": "Ti28 2.57 9.99 15.84; Ti100 -0.43 8.29 15.21; O115 -1.01 9.29 16.60; H116 -1.51 8.89 17.34; Mo118 0.84 10.15 19.21; O119 1.87 11.12 20.09; O120 1.68 9.78 17.73; C121 -2.10 5.82 18.52; C122 -1.08 6.87 18.83; O123 -1.40 8.06 18.89; C124 0.27 6.42 19.08; C125 1.27 7.17 19.62; C126 2.63 6.64 19.88; O127 1.11 8.43 20.01; H128 -1.74 5.14 17.74; H129 -3.04 6.28 18.21; H130 -2.28 5.21 19.41; H131 0.50 5.38 18.87; H132 2.90 6.81 20.93; H133 2.71 5.59 19.64; H134 3.36 7.19 19.27; C135 -3.11 10.19 20.98; C136 -2.07 10.63 20.01; O137 -0.87 10.32 20.32; C138 -2.39 11.33 18.86; C139 -1.40 11.84 18.02; C140 -1.72 12.72 16.87; O141 -0.15 11.59 18.19; H142 -2.81 10.45 21.99; H143 -4.09 10.60 20.75; H144 -3.17 9.09 20.93; H145 -3.42 11.58 18.65; H146 -2.74 13.10 16.90; H147 -1.01 13.56 16.83; H148 -1.59 12.14 15.95", "the surface after the step": "Ti28 2.64 10.02 15.90; Ti100 -0.21 8.11 15.25; O115 -0.35 8.36 17.12; Mo118 0.02 9.70 18.29; O119 0.31 9.20 19.86; O120 1.64 9.98 17.64; C135 -4.42 9.53 18.28; C136 -3.06 10.13 18.12; O137 -2.09 9.52 18.65; C138 -2.89 11.33 17.40; C139 -1.69 12.00 17.39; C140 -1.54 13.33 16.74; O141 -0.58 11.55 17.94; H142 -4.45 8.92 19.18; H143 -5.19 10.30 18.31; H144 -4.62 8.88 17.42; H145 -3.74 11.80 16.94; H146 -2.50 13.81 16.56; H147 -0.89 13.97 17.34; H148 -1.05 13.18 15.77"}, "notes_on_the_results": {"doubts": ["Another proposed path, which might be lower, came to nothing in DFT. The path has a hump, at which no saddle was found.", "At saddle 1 none of the step's own bonds is clearly forming or breaking: each is either well beyond a bond's length or little changed by the unstable mode, in which O123 moves most. So it's either a very loose saddle or that of another motion on the way, such as a group's turning. Values that rest on it are this path's, and a better path may lie lower."]}}, {"sort": "scission of its Mo–acac bond", "equation": "MoO₂(acac)₂ → MoO₂(acac)* + acac*", "outcome": "DFT joined no sound path from the reactants to the product. A proposed top converged to a saddle, which wasn't followed down.", "doubts": ["Some of these results are doubtful; see the notes after them."], "values": [{"quantity": "barrier, from the bound molecule to the highest saddle", "eV": {"r²SCAN+rVV10": 0.73, "HSE06-D3(BJ)": 0.78, "optB88-vdW": 0.71, "rev-vdW-DF2": 0.78, "ωB97M-V": 0.76}, "agreement": "The slab's 5 methods with dispersion span 0.07 eV, or 10% of r²SCAN+rVV10's value."}, {"quantity": "energy of the highest saddle, from the reactants apart", "eV": {"r²SCAN+rVV10": -1.06, "HSE06-D3(BJ)": -1.15, "optB88-vdW": -1.16, "rev-vdW-DF2": -0.74, "ωB97M-V": -0.95}, "agreement": "The slab's 5 methods with dispersion agree on the sign, and span 0.42 eV, or 40% of r²SCAN+rVV10's value."}, {"quantity": "reaction energy with all the products on the surface, from the reactants apart", "eV": {"r²SCAN+rVV10": -2.12, "HSE06-D3(BJ)": -2.23, "optB88-vdW": -2.16, "rev-vdW-DF2": -1.64, "ωB97M-V": -2.11}, "agreement": "The slab's 5 methods with dispersion agree on the sign, and span 0.59 eV, or 28% of r²SCAN+rVV10's value."}], "notes": ["HSE06-D3(BJ)'s values are less sure, since the program warned of the surface after the step and the saddle (dispersion reference change)."], "states": [{"state": "the saddle", "lengths_Å": {"Mo118–O115": 2.07, "O123–Ti100": 2.18, "Mo118–O123": 4.21, "Mo118–O127": 2.21, "O115–Ti100": 1.83}, "imaginary_wavenumber_per_cm": 965, "bonded_neighbours_Å": {"Ti100": "O115 1.83, O11 1.84, O89 1.90, O71 1.93, O50 2.14, O123 2.18", "O115": "Ti100 1.83, Mo118 2.07", "Mo118": "O119 1.69, O120 1.74, O141 1.93, O115 2.07, O137 2.14, O127 2.21", "O123": "C122 1.24, Ti100 2.18", "O127": "H116 1.16, C125 1.34, Mo118 2.21"}, "bader_charges_e": {"Ti100": 2.38, "O115": -1.16, "Mo118": 2.77, "O123": -1.24, "O127": -1.21}, "gap_eV": {"r²SCAN+rVV10": 2.61, "HSE06-D3(BJ)": 3.47}, "dipole_e_Å": 0.84}, {"state": "the surface after the step", "is": "a minimum", "energy_eV": -2.12, "lengths_Å": {"Mo118–O109": 2.03, "O123–Ti67": 1.9, "Mo118–O123": 4.71, "Mo118–O127": 6.14, "O109–Ti67": 2.07}, "bonded_neighbours_Å": {"Ti67": "O38 1.76, O74 1.83, O123 1.90, O24 2.05, O109 2.07", "O109": "H110 0.96, Mo118 2.03, Ti67 2.07", "Mo118": "O119 1.69, O120 1.73, O141 2.02, O109 2.03, O137 2.13, O24 2.18", "O123": "C122 1.29, Ti67 1.90", "O127": "C125 1.25, Ti100 2.11"}, "bader_charges_e": {"Ti67": 2.32, "O109": -1.19, "Mo118": 2.78, "O123": -1.23, "O127": -1.22, "sum over the atoms from the gas": 0.01}, "gap_eV": {"r²SCAN+rVV10": 2.56, "HSE06-D3(BJ)": 3.34}, "band_edges_from_the_vacuum_eV": {"r²SCAN+rVV10": {"highest_filled": -6.19, "lowest_empty": -3.63}, "HSE06-D3(BJ)": {"highest_filled": -6.63, "lowest_empty": -3.29}}, "dipole_e_Å": 1.15, "other_bonds_since_the_reactants": "O24–Mo118, Ti43–O120 and Ti100–O127 formed"}], "notes_on_the_results": {"doubts": ["Its saddle is DFT's version of a proposed path's top, and wasn't joined to the reactants and the product, so a higher one may lie on the way.", "In the surface after the step the molecule comes within 2.8 Å of its periodic image, so the values are those of a crowded layer."]}}, {"sort": "addition of the face's O–H to its oxo ligand", "equation": "O–H* + MoO₂(acac)₂ → O–MoO(OH)(acac)₂*", "reacting_bonds": {"where_the_path's_search_began": "at an OH bonded to one Ti, with that group's own hydrogen", "bonds_to_form": ["H116–O120", "Mo118–O115"], "bonds_to_break": ["O115–H116"]}, "outcome": "One saddle was found on the path. Another proposed path has a saddle 0.24 eV lower in r²SCAN+rVV10, but was passed over, as its product was poorer or its other stages higher or not found.", "doubts": ["Some of these results are doubtful; see the notes after them."], "values": [{"quantity": "barrier, from the bound molecule to the highest saddle", "eV": {"r²SCAN+rVV10": 1.19, "HSE06-D3(BJ)": 1.38, "optB88-vdW": 1.16, "rev-vdW-DF2": 1.21, "ωB97M-V": 1.46}, "agreement": "The slab's 5 methods with dispersion span 0.30 eV, or 25% of r²SCAN+rVV10's value."}, {"quantity": "energy of the highest saddle, from the reactants apart", "eV": {"r²SCAN+rVV10": -0.59, "HSE06-D3(BJ)": -0.56, "optB88-vdW": -0.71, "rev-vdW-DF2": -0.31, "ωB97M-V": -0.25}, "agreement": "The slab's 5 methods with dispersion agree on the sign, and span 0.46 eV, or 78% of r²SCAN+rVV10's value."}, {"quantity": "reaction energy with all the products on the surface, from the reactants apart", "eV": {"r²SCAN+rVV10": -1.28, "HSE06-D3(BJ)": -1.24, "optB88-vdW": -1.41, "rev-vdW-DF2": -0.96, "ωB97M-V": -1.03}, "agreement": "The slab's 5 methods with dispersion agree on the sign, and span 0.45 eV, or 35% of r²SCAN+rVV10's value."}], "notes": ["Where two minima follow each other on the path, the saddle between them wasn't located. They can differ in conformation or in bonding.", "HSE06-D3(BJ)'s values are less sure, since the program warned of the path's start (dispersion reference change)."], "states": [{"state": "the saddle", "is": "a saddle", "energy_eV": -0.59, "lengths_Å": {"H116–O120": 1.21, "Mo118–O115": 2.2, "O115–H116": 1.2}, "angles_deg": {"O115–H116–O120": 137, "H116–O115–Mo118": 70}, "imaginary_wavenumber_per_cm": 1271, "bonded_neighbours_Å": {"O115": "H116 1.20, Ti100 1.84, Mo118 2.20", "H116": "O115 1.20, O120 1.21, Mo118 2.11", "Mo118": "O119 1.70, O120 1.81, O141 2.04, O123 2.09, O127 2.10, O115 2.20, O137 2.22, H116 2.11", "O120": "H116 1.21, Mo118 1.81"}, "bader_charges_e": {"O115": -1.15, "H116": 0.62, "Mo118": 2.79, "O120": -0.96, "sum over the atoms from the gas": 0.01}, "gap_eV": {"r²SCAN+rVV10": 2.62, "HSE06-D3(BJ)": 3.54}, "dipole_e_Å": 1.34, "other_bonds_since_the_reactants": "Ti7–O119 formed"}, {"state": "the path's end", "is": "a minimum", "energy_eV": -1.28, "lengths_Å": {"H116–O120": 0.97, "Mo118–O115": 1.92, "O115–H116": 2.11}, "bonded_neighbours_Å": {"O115": "Ti100 1.82, Mo118 1.92", "H116": "O120 0.97", "Mo118": "O119 1.70, O115 1.92, O120 1.93, O123 2.07, O141 2.11, O127 2.14, O137 2.23", "O120": "H116 0.97, Mo118 1.93"}, "bader_charges_e": {"O115": -1.06, "H116": 0.59, "Mo118": 2.83, "O120": -1.06, "sum over the atoms from the gas": -0.05}, "gap_eV": {"r²SCAN+rVV10": 2.49, "HSE06-D3(BJ)": 3.42}, "dipole_e_Å": 1.3}], "notes_on_the_results": {"doubts": ["Intermediate 1 lies 0.48 eV above the path's start. No path up to it was converged, so a higher saddle may lie there."]}}], "rates": {"about": "Rates are by transition-state theory, from each named method's energies on r²SCAN+rVV10's structures, with a value for each temperature. The spread is the range of the methods' logarithms. rev-vdW-DF2 and optB88-vdW are close kin, so their agreement shows little. Gases are ideal, with their translation, rigid rotation, symmetry number and spin. Calculated vibrations are r²SCAN+rVV10's harmonic ones, of the whole molecule and of the surface's light atoms that it engages. A small imaginary one counts as real, and any under 50 cm⁻¹ is raised to that. Estimated vibrations come from a rule of ours, which turns a gas's rigid motions into soft vibrations and is fitted to calculated ones, so their prefactors are only typical ones. On 919 calculated states, most of them outside that fit, it misses the free energy's thermal part by 12% on average (about 13-fold in a rate at 280 °C), and by far more with bulky ligands, so it's shifted to match a like calculated state where there is one. Every site is taken to cover 0.2 nm², to match the calculated one, to ignore its neighbours and to trap each molecule that strikes it while it's empty. Desorption follows from that by detailed balance. “At once” marks a constant over kT/h, about 10¹³ s⁻¹, where this theory fails and no spread is given. A reaction's rate is how fast an unreacted site is converted for good, if that were its only reaction. A product can fall back until its by-product leaves, or until a further step uses it up, which is assumed to take a second. Only the time that a site spends unreacted is counted, so a rate can exceed that step's. The rate includes the wait for a molecule, so it can't exceed the collisions, and methods that all reach that limit may still differ on the barrier. Tunnelling, other conformers and a weakly bound molecule's free gliding are left out, so the spread isn't the whole error. These are single steps on an ideal face, and not rates of growth.", "celsius": [150, 250, 350, 450], "gas_pressure_Pa": 10, "log10_collisions_with_a_site_per_second": [4.2, 4.1, 4.1, 4.0], "the_whole_molecule": {"vibrations": "calculated", "entropy_of_adsorption_J_per_mol_K_at_250_C_and_1_bar": -242, "desorption": {"log10_prefactor_per_second_at_250_C": 20.6, "arrhenius_activation_energy_eV_at_250_C": {"r²SCAN+rVV10": 1.68, "rev-vdW-DF2": 1.42, "optB88-vdW": 1.77, "HSE06-D3(BJ)": 1.84, "ωB97M-V": 1.61}, "log10_rate_constant_per_second": {"r²SCAN+rVV10": [0.5, 4.3, 6.9, 8.8], "rev-vdW-DF2": [3.7, 6.9, 9.1, 10.6], "optB88-vdW": [-0.6, 3.5, 6.2, 8.1], "HSE06-D3(BJ)": [-1.3, 2.9, 5.7, 7.7], "ωB97M-V": [1.4, 5.1, 7.5, 9.3], "spread": [5.0, 4.0, 3.4, 2.9]}}, "log10_share_of_sites_taken_if_it_did_not_react": {"r²SCAN+rVV10": [0.0, -0.4, -2.9, -4.7], "rev-vdW-DF2": [-0.1, -2.8, -5.0, -6.6], "optB88-vdW": [0.0, -0.1, -2.1, -4.1], "HSE06-D3(BJ)": [0.0, 0.0, -1.6, -3.7], "ωB97M-V": [0.0, -1.0, -3.5, -5.3], "spread": [0.1, 2.8, 3.4, 2.9]}}, "reactions": [{"equation": "O–H* + MoO₂(acac)₂ → O–MoO₂(acac)* + Hacac", "vibrations": "calculated and estimated", "over_its_transition_state_from_the_bound_molecule": {"log10_prefactor_per_second_at_250_C": 12.9, "arrhenius_activation_energy_eV_at_250_C": {"r²SCAN+rVV10": 0.88, "rev-vdW-DF2": 0.82, "optB88-vdW": 0.83, "HSE06-D3(BJ)": 0.85, "ωB97M-V": 0.87}, "log10_rate_constant_per_second": {"r²SCAN+rVV10": [2.5, 4.5, 5.9, 6.8], "rev-vdW-DF2": [3.2, 5.1, 6.3, 7.2], "optB88-vdW": [3.0, 4.9, 6.2, 7.1], "HSE06-D3(BJ)": [2.8, 4.7, 6.0, 7.0], "ωB97M-V": [2.6, 4.6, 5.9, 6.9], "spread": [0.7, 0.6, 0.4, 0.4]}}, "log10_reverse_rate_constant_per_second": {"r²SCAN+rVV10": [3.7, 5.5, 6.7, 7.6], "rev-vdW-DF2": [4.2, 5.9, 7.1, 7.9], "optB88-vdW": [3.3, 5.1, 6.4, 7.4], "HSE06-D3(BJ)": [4.1, 5.8, 7.0, 7.9], "ωB97M-V": [4.0, 5.8, 6.9, 7.8], "spread": [0.9, 0.8, 0.7, 0.5]}, "desorption_of_its_by_product": {"log10_prefactor_per_second_at_250_C": 17.9, "arrhenius_activation_energy_eV_at_250_C": {"r²SCAN+rVV10": 0.86, "rev-vdW-DF2": 0.73, "optB88-vdW": 1.0, "HSE06-D3(BJ)": 0.72, "ωB97M-V": 0.9}, "log10_rate_constant_per_second": {"r²SCAN+rVV10": [7.6, 9.6, 10.9, 11.9], "rev-vdW-DF2": [9.2, 10.9, 12.0, 12.8], "optB88-vdW": [6.0, 8.3, 9.9, 11.0], "HSE06-D3(BJ)": [9.3, 11.0, 12.1, 12.9], "ωB97M-V": [7.2, 9.3, 10.7, 11.6], "spread": [3.3, 2.7, 2.2, 1.9]}}, "log10_chance_that_a_colliding_molecule_reacts_before_it_leaves": {"r²SCAN+rVV10": [0.0, -0.2, -1.1, -1.9], "rev-vdW-DF2": [-0.6, -1.9, -2.8, -3.4], "optB88-vdW": [0.0, 0.0, -0.3, -1.0], "HSE06-D3(BJ)": [0.0, 0.0, -0.2, -0.8], "ωB97M-V": [0.0, -0.6, -1.6, -2.4], "spread": [0.6, 1.9, 2.6, 2.6]}, "log10_rate_per_site_per_second_if_it_were_the_only_reaction": {"r²SCAN+rVV10": [2.5, 3.8, 3.0, 2.1], "rev-vdW-DF2": [3.0, 2.2, 1.3, 0.6], "optB88-vdW": [3.0, 4.0, 3.8, 3.0], "HSE06-D3(BJ)": [2.8, 4.0, 3.9, 3.2], "ωB97M-V": [2.6, 3.5, 2.4, 1.6], "spread": [0.5, 1.8, 2.6, 2.6]}}, {"equation": "MoO₂(acac)₂ → MoO₂(acac)* + acac*", "note": "By r²SCAN+rVV10 at 150 °C its product mostly falls back, so its rate rests on the assumed further step, and would be higher if that is quicker.", "vibrations": "calculated", "over_its_transition_state_from_the_bound_molecule": {"log10_prefactor_per_second_at_250_C": 12.1, "arrhenius_activation_energy_eV_at_250_C": {"r²SCAN+rVV10": 0.64, "rev-vdW-DF2": 0.69, "optB88-vdW": 0.62, "HSE06-D3(BJ)": 0.69, "ωB97M-V": 0.67}, "log10_rate_constant_per_second": {"r²SCAN+rVV10": [4.5, 5.9, 6.9, 7.6], "rev-vdW-DF2": [3.9, 5.5, 6.5, 7.3], "optB88-vdW": [4.7, 6.1, 7.1, 7.8], "HSE06-D3(BJ)": [3.8, 5.4, 6.5, 7.2], "ωB97M-V": [4.1, 5.6, 6.6, 7.4], "spread": [0.9, 0.7, 0.6, 0.6]}}, "log10_reverse_rate_constant_per_second": {"r²SCAN+rVV10": [1.7, 3.9, 5.4, 6.5], "rev-vdW-DF2": [3.6, 5.5, 6.7, 7.6], "optB88-vdW": [2.5, 4.5, 5.9, 6.9], "HSE06-D3(BJ)": [1.5, 3.8, 5.3, 6.4], "ωB97M-V": [0.5, 2.9, 4.6, 5.8], "spread": [3.1, 2.6, 2.1, 1.8]}, "log10_rate_of_first_reaching_its_product_per_site_per_second": {"r²SCAN+rVV10": [4.0, 4.1, 3.8, 2.9], "rev-vdW-DF2": [3.6, 2.6, 1.5, 0.7], "optB88-vdW": [4.0, 4.1, 4.0, 3.5], "HSE06-D3(BJ)": [3.6, 4.1, 4.0, 3.4], "ωB97M-V": [3.8, 4.0, 3.1, 2.1], "spread": [0.4, 1.5, 2.5, 2.8]}, "log10_rate_per_site_per_second_if_it_were_the_only_reaction": {"r²SCAN+rVV10": [2.7, 1.6, -1.3, -3.6], "rev-vdW-DF2": [0.1, -2.8, -5.2, -6.9], "optB88-vdW": [2.2, 1.5, -1.0, -3.3], "HSE06-D3(BJ)": [2.2, 1.6, -0.4, -2.8], "ωB97M-V": [3.4, 1.7, -1.4, -3.6], "spread": [3.3, 4.5, 4.8, 4.1]}}, {"equation": "O–H* + MoO₂(acac)₂ → O–MoO(OH)(acac)₂*", "note": "By r²SCAN+rVV10 at 150 °C its product mostly falls back, so its rate rests on the assumed further step, and would be higher if that is quicker.", "vibrations": "calculated and estimated", "over_its_transition_state_from_the_bound_molecule": {"log10_prefactor_per_second_at_250_C": 12.1, "log10_rate_constant_per_second": {"r²SCAN+rVV10": [-1.1, 1.5, 3.2, 4.4], "rev-vdW-DF2": [-1.3, 1.3, 3.0, 4.3], "optB88-vdW": [-0.7, 1.8, 3.4, 4.6], "HSE06-D3(BJ)": [-3.3, -0.4, 1.6, 3.1], "ωB97M-V": [-4.2, -1.1, 1.0, 2.6], "spread": [3.5, 2.9, 2.4, 2.0]}}, "log10_rate_per_site_per_second_if_it_were_the_only_reaction": {"r²SCAN+rVV10": [-7.2, -6.4, -8.1, -9.4], "rev-vdW-DF2": [-7.9, -9.3, -10.7, -11.6], "optB88-vdW": [-6.7, -5.8, -7.1, -8.5], "HSE06-D3(BJ)": [-9.5, -7.9, -8.5, -9.7], "ωB97M-V": [-9.3, -8.8, -10.2, -11.2], "spread": [2.8, 3.5, 3.6, 3.1]}}]}, "notes_on_the_results": {"doubts": ["This is one patch of 1.5 nm² of one glass, whose sites differ from each other and from other patches'. It has a hollow about 5 Å deep. In r²SCAN+rVV10 its three water molecules gain 1.35, 1.05 and 0.44 eV in turn, so the last is too weakly bound to stay even in moist air, and the second would probably desorb in a hot, dry reactor.", "The lowest pose, at -1.94 eV in r²SCAN+rVV10, has one of the molecule's own bonds open. It isn't taken as the bound molecule, as a reaction's path opens such a bond on its way. That can be easy, and a molecule that settles in that pose is held more firmly, and may face higher barriers, than is given.", "D3's coefficients for Mo switch near these structures, by a step of about 0.13 eV for each such atom, so HSE06-D3(BJ)'s values are less sure."]}, "run_times": ["placing of the adsorbate's starts, by geometry alone: 6 s on 4 vCPUs (Intel Xeon).", "relaxations with a learned potential, and not DFT, 2 runs (148 atoms): 4 to 56 s each on one shared H100.", "anneals by molecular dynamics, and relaxations with a learned potential, and not DFT, 4 runs (133 to 148 atoms): 14 to 95 s each on one shared H100.", "search for poses with the learned potential PET-MAD-S 1.6.0 and D3 (148 atoms): 1,977 s on 16 vCPUs (AMD EPYC).", "r²SCAN+rVV10 relaxation, with the learned potential PET-MAD choosing the steps, 18 runs (117 to 148 atoms): 62 to 230 s each on 16 vCPUs (AMD EPYC, Intel Xeon).", "r²SCAN+rVV10 single point, with a search for lower electronic states, 25 runs (117 to 148 atoms): 96 to 1,011 s each on 16 vCPUs (AMD EPYC, Intel Xeon).", "r²SCAN+rVV10 relaxation of a molecule in the DFT code, with the learned potential PET-MAD choosing the steps (31 atoms): 45 s on 16 vCPUs (AMD EPYC).", "r²SCAN+rVV10 single point of a molecule in the DFT code, with a search for lower electronic states (31 atoms): 78 s on 16 vCPUs (AMD EPYC).", "search for the step's paths with the learned potential PET-MAD and D3(BJ), 3 runs (148 atoms): 4,935 to 6,703 s each on 32 vCPUs (AMD EPYC).", "first guesses at the step's saddles with the learned potential PET-MAD and D3(BJ), 3 runs (148 atoms): 431 to 625 s each on 16 vCPUs (AMD EPYC, Intel Xeon).", "searches for saddles and their ends with a learned potential, and not DFT, 9 runs (148 atoms): 26 to 781 s each on one shared H100.", "turning groups about their bonds, with no energies, 3 runs: 2 to 3 s each on 4 vCPUs (AMD EPYC).", "checks of the proposed structures with the learned potential PET-MAD and D3(BJ), 3 runs (148 atoms): 364 to 490 s each on 8 vCPUs (AMD EPYC, Intel Xeon).", "r²SCAN+rVV10 search for saddles and their ends in the DFT code, with the learned potential PET-MAD choosing the steps, 3 runs (148 atoms): 3,141 to 11,270 s each on 32 vCPUs (AMD EPYC, Intel Xeon).", "r²SCAN+rVV10 search for saddles and their ends in the DFT code, with the learned potential PET-MAD choosing the steps, 2 runs (148 atoms): 2,020 to 2,104 s each on 16 vCPUs (AMD EPYC, Intel Xeon).", "r²SCAN+rVV10 relaxation of a molecule in the DFT code, with the learned potential PET-MAD choosing the steps (15 atoms): 58 s on 8 vCPUs (Intel Xeon).", "r²SCAN+rVV10 single point of a molecule in the DFT code, with a search for lower electronic states (15 atoms): 78 s on 8 vCPUs (Intel Xeon).", "rev-vdW-DF2 single point, with a search for lower electronic states, 5 runs (117 to 148 atoms): 49 to 259 s each on 16 vCPUs (AMD EPYC, Intel Xeon).", "optB88-vdW single point, with a search for lower electronic states, 5 runs (117 to 148 atoms): 72 to 216 s each on 16 vCPUs (AMD EPYC, Intel Xeon).", "HSE06-D3(BJ) single point, with a search for lower electronic states, 4 runs (133 to 148 atoms): 519 to 2,520 s each on 16 vCPUs (AMD EPYC, Intel Xeon).", "a run of the DFT code that needed more memory, 6 runs (133 to 148 atoms): 814 to 3,864 s each on 16 vCPUs (AMD EPYC, Intel Xeon).", "ωB97M-V single point, with a search for lower electronic states, 4 runs (133 to 148 atoms): 1,044 to 1,925 s each on 32 vCPUs (AMD EPYC, Intel Xeon).", "rev-vdW-DF2 single point of a molecule in the DFT code, with a search for lower electronic states (31 atoms): 27 s on 16 vCPUs (AMD EPYC).", "optB88-vdW single point of a molecule in the DFT code, with a search for lower electronic states (31 atoms): 25 s on 16 vCPUs (AMD EPYC).", "HSE06-D3(BJ) single point of a molecule in the DFT code, with a search for lower electronic states (31 atoms): 61 s on 16 vCPUs (AMD EPYC).", "ωB97M-V single point of a molecule in the DFT code, with a search for lower electronic states (31 atoms): 420 s on 16 vCPUs (Intel Xeon).", "rev-vdW-DF2 single point of a molecule in the DFT code, with a search for lower electronic states (15 atoms): 51 s on 8 vCPUs (Intel Xeon).", "optB88-vdW single point of a molecule in the DFT code, with a search for lower electronic states (15 atoms): 54 s on 8 vCPUs (Intel Xeon).", "HSE06-D3(BJ) single point of a molecule in the DFT code, with a search for lower electronic states (15 atoms): 73 s on 8 vCPUs (Intel Xeon).", "ωB97M-V single point of a molecule in the DFT code, with a search for lower electronic states (15 atoms): 170 s on 8 vCPUs (Intel Xeon).", "HSE06-D3(BJ) single point, with a search for lower electronic states (117 atoms): 17 s on one H200.", "ωB97M-V single point, with a search for lower electronic states (117 atoms): 44 s on one H200.", "rev-vdW-DF2 single points on 6 structures in the DFT code, with a search for lower electronic states (148 atoms): 1,097 s on 16 vCPUs (Intel Xeon).", "optB88-vdW single points on 6 structures in the DFT code, with a search for lower electronic states (148 atoms): 581 s on 16 vCPUs (Intel Xeon).", "HSE06-D3(BJ) single points on 6 structures in the DFT code, with a search for lower electronic states (148 atoms): 3,411 s on 16 vCPUs (AMD EPYC).", "ωB97M-V single points on 6 structures in the DFT code, with a search for lower electronic states (148 atoms): 11,433 s on 32 vCPUs (Intel Xeon).", "search for the lowest product with the learned potential PET-MAD and D3(BJ) (148 atoms): 1,234 s on 16 vCPUs (AMD EPYC).", "r²SCAN+rVV10 search near a path's top in the DFT code, with the learned potential PET-MAD choosing the steps, 3 runs (148 atoms): 300 to 3,842 s each on 16 vCPUs (AMD EPYC, Intel Xeon).", "rev-vdW-DF2 single points on 3 structures in the DFT code, with a search for lower electronic states (148 atoms): 208 s on 16 vCPUs (AMD EPYC).", "optB88-vdW single points on 3 structures in the DFT code, with a search for lower electronic states (148 atoms): 217 s on 16 vCPUs (AMD EPYC).", "HSE06-D3(BJ) single points on 3 structures in the DFT code, with a search for lower electronic states (148 atoms): 1,530 s on 16 vCPUs (AMD EPYC).", "ωB97M-V single points on 3 structures in the DFT code, with a search for lower electronic states (148 atoms): 8,502 s on 32 vCPUs (Intel Xeon).", "r²SCAN+rVV10 force constants by finite differences in the DFT code, 24 runs (31 to 148 atoms): 170 to 2,545 s each on 16 vCPUs (AMD EPYC, Intel Xeon)."]}